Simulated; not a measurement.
{"formula": "PbRe2O6", "space_group": "R-3m", "property": "band gap", "method": {"name": "HSE06, without phonons or spin–orbit coupling", "program": "dft", "known_error": "In our tests HSE06 left no gap in two magnets that are measured to have one of about 1 eV or more."}, "notes": ["The calculation keeps the crystal's symmetry, so it could miss a gap that needs orbitals or charges to order, or atoms to pair.", "Spin–orbit coupling, which is left out, can open a gap in a partly filled 4d or 5d shell.", "An atomic sphere holds only a third to three quarters of a 4d or 5d ion's spin.", "The remaining notes are on the crystal's structure and ground state.", "Without a U, r²SCAN can turn an insulating oxide or halide with moments into a metal.", "The magnetic orders were compared without spin–orbit coupling, which is strong on Re, and can change which is lowest.", "r²SCAN can give a metal moments that are too large, or that the real one lacks, and can choose the wrong order."], "caution": "The crystal's structure or ground state is in some doubt; see the notes after the results.", "values": {"band_gap_eV": 0.0, "sizes_of_the_largest_moments_within_atomic_spheres_μB": {"Re": 0.69}}, "structure": {"cell": {"a": 10.458, "c": 11.148}, "sites": [["Pb", "3a", 0, 0, 0], ["Pb", "6c", 0, 0, 0.3245], ["Re", "18g", 0.3488, 0, 0.5], ["O", "18f", 0.2958, 0, 0], ["O", "18h", 0.0958, 0.9042, 0.8131], ["O", "18h", 0.1529, 0.8471, 0.4779]], "relaxed_in": "r²SCAN", "starting_structure": "a calculated one from the Materials Project"}, "ground_state": {"method": "r²SCAN", "program": "dft", "energy_above_hull_meV_per_atom": 12, "band_gap_eV": 0.0, "band_gap_with_spin_orbit_eV": 0.0, "magnetic_order": "antiferromagnetic", "kind_of_order_is_decided_in_this_method": false}, "notes_on_the_results": {"notes": ["The remaining notes are on the crystal's structure and ground state.", "The magnetic order is undecided, since the lowest states are too close to rank with confidence.", "Spin–orbit coupling takes the ground state's density of states at the Fermi level from 0.26 to 0.32 per eV per atom."]}, "run_times": {"this_property": ["HSE06 single point with band energies (27 atoms, 54 k-points, bands at 7 k-points, spin-polarised): 4.2 min on 16 vCPUs (AMD EPYC).", "HSE06 single point with band energies (27 atoms, 54 k-points, bands at 7 k-points, spin-polarised): 2.2 min on 32 vCPUs (AMD EPYC).", "PBEsol+U single point, 4 runs (27 atoms, 2×2×2 k-mesh, spin-polarised): 9 to 15 s each on 4 vCPUs, summing to 44 s.", "PBEsol+U search for the lowest filling of the orbitals (27 atoms, 2×2×2 k-mesh, spin-polarised, light settings): 23 s on 4 vCPUs (AMD EPYC).", "Together these used 2.4 vCPU-hours."]}}